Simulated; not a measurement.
{"formula": "EuAgSeF", "space_group": "P4/nmm", "property": "Mössbauer parameters", "of": {"nucleus": "151Eu"}, "method": {"name": "r²SCAN", "program": "dft", "known_error": "In our tests its isomer shifts missed 26 measured ones by 1.3 mm/s on average, of a range of 14."}, "notes": ["The parameters are for atoms at rest. Velocities are for the γ ray of 21.54 keV. The coupling is eQVzz, for the ground level's tabulated quadrupole moment Q of +903 mb (Stone, IAEA, INDC(NDS)-0833, 2021).", "The isomer shift is against EuF₃, from the density at the nucleus by a straight line that is fitted to the measured shifts of 26 sites. It spreads the shifts of Eu(II) about half as widely again as they are measured. For Eu(III) it has held only in oxides and a fluoride. Beside Cl and Br, r²SCAN left that ion partly divalent, and its shift 4 mm/s too low. We haven't compared this nucleus's calculated couplings with measured ones.", "Spin–orbit coupling is left out, which can move the gradients at and beside Eu. In our tests it moved some heavy elements' by next to nothing, and Bi's in Bi₂Se₃ by over half.", "The gradients are those of the magnetic state, whose order, uneven filling of the orbitals or slight distortion can give a site a gradient or an asymmetry that the structure's symmetry forbids.", "In a metal, Eu that is really trivalent or of intermediate valence can come out too nearly divalent, with a shift that is several mm/s too low.", "The remaining notes are on the crystal's structure and ground state.", "r²SCAN can make the volume of a compound of divalent Eu 5% too small.", "r²SCAN can choose the wrong magnetic order in a metal."], "caution": "The crystal's structure or ground state is in some doubt; see the notes after the results.", "structure": {"origin_choice": 2, "cell": {"a": 4.114, "c": 9.318}, "sites": [["Ag", "2a", 0.75, 0.25, 0], ["Eu", "2c", 0.25, 0.25, 0.3475], ["Se", "2c", 0.25, 0.25, 0.7974], ["F", "2b", 0.75, 0.25, 0.5]], "relaxed_in": "r²SCAN", "starting_structure": "a measured one from the Crystallography Open Database"}, "values": {"sites": {"Eu": {"isomer_shift_mm_per_s": -13.3, "quadrupole_coupling_mm_per_s": 7.48, "Vzz_1e21_V_per_m2": 5.95, "asymmetry": 0, "Vzz_axis": "along c"}}}, "ground_state": {"method": "r²SCAN", "program": "dft", "energy_above_hull_meV_per_atom": 16, "magnetic_order": "ferromagnetic", "kind_of_order_is_decided_in_this_method": false}, "notes_on_the_results": {"notes": ["No hyperfine field is given, since in our tests at Eu and Gd its contact part was 3 to 8 times the whole measured field.", "The remaining notes are on the crystal's structure and ground state.", "Going by its formulas, the lowest mixture of competing phases holds more trivalent Eu than the crystal does. r²SCAN binds that ion too weakly, and so puts the crystal too low against that mixture.", "The magnetic order is undecided, since the lowest states are too close to rank with confidence.", "r²SCAN puts europium's filled 4f states too high, which often closes a gap, and then makes its magnetic order unreliable. In that functional the crystal's electrons nearly fill whole bands, so the real one may well be a semiconductor."]}, "run_times": {"this_property": ["r²SCAN single point with electric field gradients, 2 runs (8 atoms, spin-polarised): 42 s (1,210 k-points) and 87 s (2,352 k-points) on 16 vCPUs (AMD EPYC)."]}}